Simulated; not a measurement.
{"material": "amorphous Hf₀.₈Zr₀.₂O₁.₂₂N₀.₅₂ on GaN", "family": "amorphous insulators on GaN and silicon carbide", "design": {"channel": "GaN", "host": "Hf", "guest": "Zr", "share": 0.2, "nitrogen": 0.3}, "what": "one periodic stack of partly crystallised Hf₀.₈Zr₀.₂O₁.₂₂N₀.₅₂ and GaN(0001), with two interfaces", "formula": "Ga120Hf32Zr8H18N144O53", "method": "Quenched from the melt with the learned potential PET-MAD, and partly relaxed in r²SCAN with the channel's inner planes held. The barriers use this stack's line-up, HSE06 edges for the channel, and dielectric-dependent PBE0 edges for the vibrating glass. The channel is two mirrored halves, whose backs are capped with hydrogen and face each other across a gap.", "check_against_measurements": {"summary": "Barriers for holes were compared with 18 photoemission values from three groups, mostly of simple oxides on GaN. A change of insulator within one group's values was 0.63 eV off, against 1.03 eV for predicting no change, but among the metal oxides alone it was hardly better than predicting no change. Barriers for electrons failed the same check (1.6 eV off, no better than no change), and oxynitrides, the interface's own dipole and the other properties are unchecked.", "properties": {"barrier for holes": {"bar": "missed, with an error in a change of 0.63 eV, where 0.5 was allowed and predicting no change gives 1.03", "least_change_taken_as_resolved": "0.65 eV"}}, "failed": {"barrier for electrons": "an error in a change of 1.63 eV, against a bar of 0.50 and 1.60 for predicting no change"}}, "known_limit": "Against 12 measured cases on GaN and SiC, ten of this method's conduction edges were within about 0.8 eV, as often high as low. MgO's was about 3 eV too low, and that of an oxide of Al and Ti 1.5 eV too high. So a change in the barrier for electrons between insulators was no better than predicting none.", "caveats": ["By our own rule, a cell is partly crystallised if its cations' strongest Bragg peak is over half a perfect crystal's. Glassy ones have 0.15 to 0.4 of it, and some lie between.", "The hybrid's gaps of these glasses can miss those of real films by about 2 eV either way. Silica's is 9.9 eV against a measured 8.9 (Afanas'ev and Stesmans, 2000), and MgO's barriers on GaN are 2.3 eV for holes and 0.1 for electrons, against a measured 1.2 and 2.8 (Supardan and colleagues, 2019)."], "against_photoemission": "This very pair wasn't compared. In the check's HfO₂ on GaN, the barrier for holes is 0.31 eV above the median of 2 series of measurements (whose values span 1.3 eV). Nitrogen moves the valence edge, and this design may miss by another amount.", "quench_ps": 13.8, "partly_crystallised": true, "strongest_bragg_peak_of_the_cations": 0.641, "barriers_ev": {"electrons": 1.055, "holes": 0.112}, "r2scan_gap_at_one_k_point_ev": 1.897, "largest_force_left_ev_angstrom": 0.164, "structure_from_learned_potential": {"lattice_angstrom": [[9.567, 5.524, 0.0], [-9.567, 5.524, 0.0], [0.0, 0.0, 44.475]], "sites_fractional": [["Ga", 0.9893, 0.495, 0.6318], ["Ga", 0.1605, 0.8295, 0.6277], ["Ga", 0.9917, 0.996, 0.6322], ["Ga", 0.1577, 0.3314, 0.6326], ["Ga", 0.3281, 0.6672, 0.6309], ["Ga", 0.3283, 0.164, 0.6308], ["Ga", 0.4887, 0.4938, 0.6321], ["Ga", 0.6586, 0.828, 0.6306], ["Ga", 0.4946, 0.9976, 0.6295], ["Ga", 0.6583, 0.3354, 0.629], ["Ga", 0.8284, 0.6648, 0.63], ["Ga", 0.8245, 0.1586, 0.6304], ["N", 0.1572, 0.6598, 0.6165], ["N", 0.3281, 0.9984, 0.6158], ["N", 0.1587, 0.1638, 0.6183], ["N", 0.3235, 0.4968, 0.617], ["N", 0.4969, 0.8334, 0.6155], ["N", 0.4891, 0.3314, 0.6153], ["N", 0.6584, 0.66, 0.6175], ["N", 0.8268, 0.994, 0.6165], ["N", 0.6621, 0.1663, 0.6167], ["N", 0.8289, 0.4996, 0.6155], ["N", 0.9942, 0.833, 0.6161], ["N", 0.9919, 0.3289, 0.6175], ["Ga", 0.1655, 0.6649, 0.5724], ["Ga", 0.3332, 0.0006, 0.5719], ["Ga", 0.1656, 0.1665, 0.5733], ["Ga", 0.3321, 0.4993, 0.573], ["Ga", 0.4998, 0.8333, 0.5721], ["Ga", 0.4984, 0.3336, 0.572], ["Ga", 0.6652, 0.6653, 0.5728], ["Ga", 0.8328, 0.999, 0.5725], ["Ga", 0.6664, 0.1667, 0.5724], ["Ga", 0.8336, 0.5002, 0.5721], ["Ga", 0.9989, 0.8337, 0.5722], ["Ga", 0.9996, 0.3331, 0.573], ["N", 0.0, 0.5, 0.5581], ["N", 0.1667, 0.8333, 0.5581], ["N", 0.0, 0.0, 0.5581], ["N", 0.1667, 0.3333, 0.5581], ["N", 0.3333, 0.6667, 0.5581], ["N", 0.3333, 0.1667, 0.5581], ["N", 0.5, 0.5, 0.5581], ["N", 0.6667, 0.8333, 0.5581], ["N", 0.5, 0.0, 0.5581], ["N", 0.6667, 0.3333, 0.5581], ["N", 0.8333, 0.6667, 0.5581], ["N", 0.8333, 0.1667, 0.5581], ["Ga", 0.0, 0.5, 0.5141], ["Ga", 0.1667, 0.8333, 0.5141], ["Ga", 0.0, 0.0, 0.5141], ["Ga", 0.1667, 0.3333, 0.5141], ["Ga", 0.3333, 0.6667, 0.5141], ["Ga", 0.3333, 0.1667, 0.5141], ["Ga", 0.5, 0.5, 0.5141], ["Ga", 0.6667, 0.8333, 0.5141], ["Ga", 0.5, 0.0, 0.5141], ["Ga", 0.6667, 0.3333, 0.5141], ["Ga", 0.8333, 0.6667, 0.5141], ["Ga", 0.8333, 0.1667, 0.5141], ["N", 0.1667, 0.6667, 0.4997], ["N", 0.3333, 1.0, 0.4997], ["N", 0.1667, 0.1667, 0.4997], ["N", 0.3333, 0.5, 0.4997], ["N", 0.5, 0.8333, 0.4997], ["N", 0.5, 0.3333, 0.4997], ["N", 0.6667, 0.6667, 0.4997], ["N", 0.8333, 1.0, 0.4997], ["N", 0.6667, 0.1667, 0.4997], ["N", 0.8333, 0.5, 0.4997], ["N", 0.0, 0.8333, 0.4997], ["N", 1.0, 0.3333, 0.4997], ["Ga", 0.1667, 0.6667, 0.4557], ["Ga", 0.3333, 1.0, 0.4557], ["Ga", 0.1667, 0.1667, 0.4557], ["Ga", 0.3333, 0.5, 0.4557], ["Ga", 0.5, 0.8333, 0.4557], ["Ga", 0.5, 0.3333, 0.4557], ["Ga", 0.6667, 0.6667, 0.4557], ["Ga", 0.8333, 1.0, 0.4557], ["Ga", 0.6667, 0.1667, 0.4557], ["Ga", 0.8333, 0.5, 0.4557], ["Ga", 0.0, 0.8333, 0.4557], ["Ga", 1.0, 0.3333, 0.4557], ["N", 0.0, 0.5, 0.4413], ["N", 0.1667, 0.8333, 0.4413], ["N", 0.0, 0.0, 0.4413], ["N", 0.1667, 0.3333, 0.4413], ["N", 0.3333, 0.6667, 0.4413], ["N", 0.3333, 0.1667, 0.4413], ["N", 0.5, 0.5, 0.4413], ["N", 0.6667, 0.8333, 0.4413], ["N", 0.5, 0.0, 0.4413], ["N", 0.6667, 0.3333, 0.4413], ["N", 0.8333, 0.6667, 0.4413], ["N", 0.8333, 0.1667, 0.4413], ["Ga", 0.0, 0.5, 0.3973], ["Ga", 0.1667, 0.8333, 0.3973], ["Ga", 0.0, 0.0, 0.3973], ["Ga", 0.1667, 0.3333, 0.3973], ["Ga", 0.3333, 0.6667, 0.3973], ["Ga", 0.3333, 0.1667, 0.3973], ["Ga", 0.5, 0.5, 0.3973], ["Ga", 0.6667, 0.8333, 0.3973], ["Ga", 0.5, 0.0, 0.3973], ["Ga", 0.6667, 0.3333, 0.3973], ["Ga", 0.8333, 0.6667, 0.3973], ["Ga", 0.8333, 0.1667, 0.3973], ["N", 0.1667, 0.6667, 0.3829], ["N", 0.3333, 1.0, 0.3829], ["N", 0.1667, 0.1667, 0.3829], ["N", 0.3333, 0.5, 0.3829], ["N", 0.5, 0.8333, 0.3829], ["N", 0.5, 0.3333, 0.3829], ["N", 0.6667, 0.6667, 0.3829], ["N", 0.8333, 1.0, 0.3829], ["N", 0.6667, 0.1667, 0.3829], ["N", 0.8333, 0.5, 0.3829], ["N", 0.0, 0.8333, 0.3829], ["N", 1.0, 0.3333, 0.3829], ["H", 0.3333, 1.0, 0.3599], ["H", 0.1667, 0.1667, 0.3599], ["H", 0.3333, 0.5, 0.3599], ["H", 0.5, 0.8333, 0.3599], ["H", 0.6667, 0.6667, 0.3599], ["H", 0.6667, 0.1667, 0.3599], ["H", 0.8333, 0.5, 0.3599], ["H", 0.0, 0.8333, 0.3599], ["H", 1.0, 0.3333, 0.3599], ["Ga", 0.9975, 0.5037, 0.0008], ["Ga", 0.1653, 0.8375, 0.0022], ["Ga", 0.0087, 0.0103, 0.0007], ["Ga", 0.1703, 0.3388, 0.999], ["Ga", 0.3341, 0.6675, 0.0009], ["Ga", 0.3398, 0.1717, 0.0005], ["Ga", 0.5023, 0.505, 0.9995], ["Ga", 0.6699, 0.8375, 0.9987], ["Ga", 0.4996, 0.0001, 0.0027], ["Ga", 0.6692, 0.3377, 0.002], ["Ga", 0.8362, 0.6728, 0.9995], ["Ga", 0.8368, 0.172, 0.001], ["N", 0.1673, 0.6695, 0.014], ["N", 0.3344, 0.0035, 0.0152], ["N", 0.1743, 0.1747, 0.0148], ["N", 0.335, 0.5032, 0.0146], ["N", 0.5029, 0.8347, 0.0144], ["N", 0.5031, 0.3392, 0.0145], ["N", 0.6693, 0.6725, 0.0138], ["N", 0.8361, 0.0032, 0.0133], ["N", 0.6675, 0.1683, 0.0145], ["N", 0.8335, 0.505, 0.0154], ["N", 0.001, 0.8396, 0.0152], ["N", 0.0026, 0.3382, 0.0145], ["Ga", 0.1667, 0.6666, 0.0585], ["Ga", 0.3332, 0.0008, 0.0591], ["Ga", 0.1678, 0.168, 0.0585], ["Ga", 0.3335, 0.4999, 0.0583], ["Ga", 0.5008, 0.8329, 0.0586], ["Ga", 0.5001, 0.3345, 0.0585], ["Ga", 0.6671, 0.6674, 0.0579], ["Ga", 0.8335, 0.9997, 0.0581], ["Ga", 0.6673, 0.1672, 0.0588], ["Ga", 0.8336, 0.5011, 0.0589], ["Ga", 0.9995, 0.8339, 0.0588], ["Ga", 0.001, 0.3341, 0.0584], ["N", 0.0, 0.5, 0.0728], ["N", 0.1667, 0.8333, 0.0728], ["N", 0.0, 0.0, 0.0728], ["N", 0.1667, 0.3333, 0.0728], ["N", 0.3333, 0.6667, 0.0728], ["N", 0.3333, 0.1667, 0.0728], ["N", 0.5, 0.5, 0.0728], ["N", 0.6667, 0.8333, 0.0728], ["N", 0.5, 0.0, 0.0728], ["N", 0.6667, 0.3333, 0.0728], ["N", 0.8333, 0.6667, 0.0728], ["N", 0.8333, 0.1667, 0.0728], ["Ga", 0.0, 0.5, 0.1168], ["Ga", 0.1667, 0.8333, 0.1168], ["Ga", 0.0, 0.0, 0.1168], ["Ga", 0.1667, 0.3333, 0.1168], ["Ga", 0.3333, 0.6667, 0.1168], ["Ga", 0.3333, 0.1667, 0.1168], ["Ga", 0.5, 0.5, 0.1168], ["Ga", 0.6667, 0.8333, 0.1168], ["Ga", 0.5, 0.0, 0.1168], ["Ga", 0.6667, 0.3333, 0.1168], ["Ga", 0.8333, 0.6667, 0.1168], ["Ga", 0.8333, 0.1667, 0.1168], ["N", 0.1667, 0.6667, 0.1312], ["N", 0.3333, 1.0, 0.1312], ["N", 0.1667, 0.1667, 0.1312], ["N", 0.3333, 0.5, 0.1312], ["N", 0.5, 0.8333, 0.1312], ["N", 0.5, 0.3333, 0.1312], ["N", 0.6667, 0.6667, 0.1312], ["N", 0.8333, 1.0, 0.1312], ["N", 0.6667, 0.1667, 0.1312], ["N", 0.8333, 0.5, 0.1312], ["N", 0.0, 0.8333, 0.1312], ["N", 1.0, 0.3333, 0.1312], ["Ga", 0.1667, 0.6667, 0.1752], ["Ga", 0.3333, 1.0, 0.1752], ["Ga", 0.1667, 0.1667, 0.1752], ["Ga", 0.3333, 0.5, 0.1752], ["Ga", 0.5, 0.8333, 0.1752], ["Ga", 0.5, 0.3333, 0.1752], ["Ga", 0.6667, 0.6667, 0.1752], ["Ga", 0.8333, 1.0, 0.1752], ["Ga", 0.6667, 0.1667, 0.1752], ["Ga", 0.8333, 0.5, 0.1752], ["Ga", 0.0, 0.8333, 0.1752], ["Ga", 1.0, 0.3333, 0.1752], ["N", 0.0, 0.5, 0.1896], ["N", 0.1667, 0.8333, 0.1896], ["N", 0.0, 0.0, 0.1896], ["N", 0.1667, 0.3333, 0.1896], ["N", 0.3333, 0.6667, 0.1896], ["N", 0.3333, 0.1667, 0.1896], ["N", 0.5, 0.5, 0.1896], ["N", 0.6667, 0.8333, 0.1896], ["N", 0.5, 0.0, 0.1896], ["N", 0.6667, 0.3333, 0.1896], ["N", 0.8333, 0.6667, 0.1896], ["N", 0.8333, 0.1667, 0.1896], ["Ga", 0.0, 0.5, 0.2336], ["Ga", 0.1667, 0.8333, 0.2336], ["Ga", 0.0, 0.0, 0.2336], ["Ga", 0.1667, 0.3333, 0.2336], ["Ga", 0.3333, 0.6667, 0.2336], ["Ga", 0.3333, 0.1667, 0.2336], ["Ga", 0.5, 0.5, 0.2336], ["Ga", 0.6667, 0.8333, 0.2336], ["Ga", 0.5, 0.0, 0.2336], ["Ga", 0.6667, 0.3333, 0.2336], ["Ga", 0.8333, 0.6667, 0.2336], ["Ga", 0.8333, 0.1667, 0.2336], ["N", 0.1667, 0.6667, 0.248], ["N", 0.3333, 1.0, 0.248], ["N", 0.1667, 0.1667, 0.248], ["N", 0.3333, 0.5, 0.248], ["N", 0.5, 0.8333, 0.248], ["N", 0.5, 0.3333, 0.248], ["N", 0.6667, 0.6667, 0.248], ["N", 0.8333, 1.0, 0.248], ["N", 0.6667, 0.1667, 0.248], ["N", 0.8333, 0.5, 0.248], ["N", 0.0, 0.8333, 0.248], ["N", 1.0, 0.3333, 0.248], ["H", 0.3333, 1.0, 0.2709], ["H", 0.1667, 0.1667, 0.2709], ["H", 0.3333, 0.5, 0.2709], ["H", 0.5, 0.8333, 0.2709], ["H", 0.6667, 0.6667, 0.2709], ["H", 0.6667, 0.1667, 0.2709], ["H", 0.8333, 0.5, 0.2709], ["H", 0.0, 0.8333, 0.2709], ["H", 1.0, 0.3333, 0.2709], ["Hf", 0.0477, 0.2106, 0.7597], ["Zr", 0.0289, 0.6884, 0.7648], ["Zr", 0.8717, 0.7301, 0.8709], ["O", 0.6385, 0.3161, 0.7814], ["Hf", 0.5554, 0.4553, 0.8757], ["O", 0.429, 0.6988, 0.7851], ["Zr", 0.0453, 0.4304, 0.8116], ["Hf", 0.7994, 0.5007, 0.9341], ["Hf", 0.5212, 0.3826, 0.7586], ["O", 0.8376, 0.0511, 0.8496], ["O", 0.5036, 0.5309, 0.9587], ["O", 0.9616, 0.6427, 0.7228], ["O", 0.1706, 0.1847, 0.7309], ["O", 0.922, 0.3669, 0.8494], ["O", 0.1381, 0.0571, 0.904], ["O", 0.4498, 0.8053, 0.9087], ["Hf", 0.9489, 0.3011, 0.6989], ["O", 0.9662, 0.1875, 0.9082], ["O", 0.6556, 0.0636, 0.7764], ["O", 0.662, 0.8501, 0.9544], ["O", 0.8449, 0.1761, 0.959], ["O", 0.3836, 0.4808, 0.7304], ["O", 0.9683, 0.9681, 0.6749], ["N", 0.6269, 0.8205, 0.7308], ["Zr", 0.3025, 0.0272, 0.7604], ["N", 0.6264, 0.3571, 0.8434], ["Hf", 0.5669, 0.6765, 0.8189], ["N", 0.6966, 0.6341, 0.8435], ["Hf", 0.7022, 0.0056, 0.8177], ["O", 0.4534, 0.0087, 0.7294], ["N", 0.5254, 0.826, 0.8384], ["O", 0.6743, 0.5382, 0.7302], ["O", 0.4091, 0.4525, 0.8391], ["Hf", 0.3188, 0.8448, 0.6961], ["Hf", 0.7205, 0.7218, 0.7549], ["O", 0.0668, 0.0988, 0.7952], ["Hf", 0.2764, 0.4633, 0.8726], ["N", 0.9367, 0.6166, 0.8438], ["Hf", 0.8041, 0.964, 0.7026], ["N", 0.3716, 0.0075, 0.9055], ["O", 0.1656, 0.8459, 0.9599], ["Hf", 0.4905, 0.9399, 0.8743], ["N", 0.861, 0.6898, 0.7831], ["Hf", 0.2981, 0.3036, 0.698], ["N", 0.3492, 0.7053, 0.6719], ["N", 0.0153, 0.9228, 0.8498], ["O", 0.0792, 0.4031, 0.7367], ["Hf", 0.543, 0.1891, 0.6957], ["O", 0.0447, 0.0323, 0.9593], ["O", 0.1636, 0.6291, 0.7856], ["Hf", 0.7348, 0.2785, 0.8704], ["Hf", 0.066, 0.5936, 0.8734], ["Hf", 0.3224, 0.7638, 0.8179], ["N", 0.6096, 0.1051, 0.8428], ["Hf", 0.3185, 0.8419, 0.936], ["O", 0.5699, 0.5532, 0.7835], ["Hf", 0.7819, 0.2595, 0.7627], ["O", 0.8888, 0.861, 0.7287], ["O", 0.827, 0.1314, 0.6725], ["N", 0.1691, 0.3403, 0.9564], ["O", 0.476, 0.9899, 0.9605], ["N", 0.3384, 0.7224, 0.7299], ["Hf", 0.5006, 0.8788, 0.7555], ["N", 0.6398, 0.3554, 0.6698], ["Hf", 0.2705, 0.5457, 0.7559], ["Hf", 0.4753, 0.668, 0.6971], ["O", 0.6686, 0.3348, 0.9598], ["O", 0.348, 0.3355, 0.8992], ["Hf", 0.9947, 0.0775, 0.8737], ["O", 0.969, 0.4883, 0.9591], ["Zr", 0.0245, 0.3659, 0.9347], ["O", 0.726, 0.5876, 0.9022], ["O", 0.9093, 0.2304, 0.7929], ["N", 0.8756, 0.1362, 0.7317], ["Hf", 0.4989, 0.6725, 0.9338], ["O", 0.3658, 0.1845, 0.9579], ["N", 0.3871, 0.9497, 0.7903], ["O", 0.653, 0.8165, 0.6727], ["O", 0.9482, 0.4589, 0.6738], ["O", 0.3459, 0.6858, 0.9584], ["N", 0.0551, 0.7598, 0.8991], ["O", 0.8593, 0.9059, 0.9049], ["O", 0.1788, 0.8828, 0.7267], ["Zr", 0.0007, 0.8551, 0.9358], ["N", 0.369, 0.2188, 0.7857], ["Hf", 0.2522, 0.2643, 0.8156], ["O", 0.8554, 0.6717, 0.672], ["Hf", 0.2334, 0.2182, 0.9341], ["O", 0.9028, 0.465, 0.785], ["N", 0.2819, 0.8372, 0.8561], ["Hf", 0.7805, 0.0309, 0.9271], ["O", 0.475, 0.5923, 0.8914], ["O", 0.1371, 0.3164, 0.6762], ["N", 0.8574, 0.6832, 0.9574], ["O", 0.1429, 0.2635, 0.8546], ["O", 0.4368, 0.2451, 0.7249], ["Hf", 0.4919, 0.1728, 0.8185], ["Hf", 0.7742, 0.5236, 0.8152], ["O", 0.1602, 0.8329, 0.6698], ["Zr", 0.9529, 0.8914, 0.8051], ["N", 0.7377, 0.8481, 0.7961], ["Hf", 0.2111, 0.96, 0.8728], ["O", 0.3375, 0.1748, 0.6729], ["O", 0.8952, 0.4412, 0.9023], ["N", 0.7517, 0.3014, 0.7193], ["N", 0.1959, 0.383, 0.7895], ["O", 0.4495, 0.491, 0.674], ["N", 0.6643, 0.1019, 0.905], ["N", 0.2048, 0.5629, 0.8432], ["O", 0.6123, 0.327, 0.9019], ["Hf", 0.0094, 0.8277, 0.6974], ["O", 0.4814, 0.0091, 0.6718], ["Hf", 0.7919, 0.489, 0.6975], ["Zr", 0.5338, 0.1605, 0.9307], ["O", 0.164, 0.5062, 0.9034], ["O", 0.1178, 0.8882, 0.7829], ["O", 0.3238, 0.1328, 0.844]]}, "structure_after_r2scan": {"lattice_angstrom": [[9.567, 5.524, 0.0], [-9.567, 5.524, 0.0], [0.0, 0.0, 44.475]], "sites_fractional": [["Ga", 0.9966, 0.4967, 0.6319], ["Ga", 0.1682, 0.8317, 0.6278], ["Ga", 0.9989, 0.9978, 0.6317], ["Ga", 0.1653, 0.3325, 0.6326], ["Ga", 0.3356, 0.6693, 0.6313], ["Ga", 0.3331, 0.1657, 0.6307], ["Ga", 0.4961, 0.4964, 0.6319], ["Ga", 0.6654, 0.8311, 0.6304], ["Ga", 0.5016, 0.0009, 0.6292], ["Ga", 0.6646, 0.3372, 0.6301], ["Ga", 0.8359, 0.6671, 0.6302], ["Ga", 0.832, 0.1611, 0.6308], ["N", 0.1642, 0.6617, 0.6165], ["N", 0.3344, 0.0009, 0.6155], ["N", 0.164, 0.1655, 0.6175], ["N", 0.3303, 0.4985, 0.617], ["N", 0.5033, 0.8361, 0.6153], ["N", 0.4959, 0.3331, 0.6156], ["N", 0.6655, 0.6626, 0.6174], ["N", 0.8334, 0.9964, 0.6163], ["N", 0.6693, 0.1691, 0.6167], ["N", 0.835, 0.5013, 0.6158], ["N", 0.0012, 0.8344, 0.6159], ["N", 0.999, 0.3307, 0.6175], ["Ga", 0.1662, 0.665, 0.5726], ["Ga", 0.3339, 0.0009, 0.572], ["Ga", 0.1662, 0.1668, 0.5732], ["Ga", 0.3327, 0.4995, 0.5731], ["Ga", 0.5005, 0.8337, 0.5721], ["Ga", 0.4993, 0.3337, 0.5724], ["Ga", 0.6661, 0.6655, 0.573], ["Ga", 0.8334, 0.9994, 0.5726], ["Ga", 0.6674, 0.1673, 0.5727], ["Ga", 0.834, 0.5003, 0.5724], ["Ga", 0.9998, 0.8338, 0.5722], ["Ga", 0.0004, 0.3333, 0.5732], ["N", 0.0, 0.5, 0.5581], ["N", 0.1667, 0.8333, 0.5581], ["N", 0.0, 0.0, 0.5581], ["N", 0.1667, 0.3333, 0.5581], ["N", 0.3333, 0.6667, 0.5581], ["N", 0.3333, 0.1667, 0.5581], ["N", 0.5, 0.5, 0.5581], ["N", 0.6667, 0.8333, 0.5581], ["N", 0.5, 0.0, 0.5581], ["N", 0.6667, 0.3333, 0.5581], ["N", 0.8333, 0.6667, 0.5581], ["N", 0.8333, 0.1667, 0.5581], ["Ga", 0.0, 0.5, 0.5141], ["Ga", 0.1667, 0.8333, 0.5141], ["Ga", 0.0, 0.0, 0.5141], ["Ga", 0.1667, 0.3333, 0.5141], ["Ga", 0.3333, 0.6667, 0.5141], ["Ga", 0.3333, 0.1667, 0.5141], ["Ga", 0.5, 0.5, 0.5141], ["Ga", 0.6667, 0.8333, 0.5141], ["Ga", 0.5, 0.0, 0.5141], ["Ga", 0.6667, 0.3333, 0.5141], ["Ga", 0.8333, 0.6667, 0.5141], ["Ga", 0.8333, 0.1667, 0.5141], ["N", 0.1667, 0.6667, 0.4997], ["N", 0.3333, 1.0, 0.4997], ["N", 0.1667, 0.1667, 0.4997], ["N", 0.3333, 0.5, 0.4997], ["N", 0.5, 0.8333, 0.4997], ["N", 0.5, 0.3333, 0.4997], ["N", 0.6667, 0.6667, 0.4997], ["N", 0.8333, 1.0, 0.4997], ["N", 0.6667, 0.1667, 0.4997], ["N", 0.8333, 0.5, 0.4997], ["N", 0.0, 0.8333, 0.4997], ["N", 1.0, 0.3333, 0.4997], ["Ga", 0.1667, 0.6667, 0.4557], ["Ga", 0.3333, 1.0, 0.4557], ["Ga", 0.1667, 0.1667, 0.4557], ["Ga", 0.3333, 0.5, 0.4557], ["Ga", 0.5, 0.8333, 0.4557], ["Ga", 0.5, 0.3333, 0.4557], ["Ga", 0.6667, 0.6667, 0.4557], ["Ga", 0.8333, 1.0, 0.4557], ["Ga", 0.6667, 0.1667, 0.4557], ["Ga", 0.8333, 0.5, 0.4557], ["Ga", 0.0, 0.8333, 0.4557], ["Ga", 1.0, 0.3333, 0.4557], ["N", 0.0, 0.5, 0.4413], ["N", 0.1667, 0.8333, 0.4413], ["N", 0.0, 0.0, 0.4413], ["N", 0.1667, 0.3333, 0.4413], ["N", 0.3333, 0.6667, 0.4413], ["N", 0.3333, 0.1667, 0.4413], ["N", 0.5, 0.5, 0.4413], ["N", 0.6667, 0.8333, 0.4413], ["N", 0.5, 0.0, 0.4413], ["N", 0.6667, 0.3333, 0.4413], ["N", 0.8333, 0.6667, 0.4413], ["N", 0.8333, 0.1667, 0.4413], ["Ga", 0.0, 0.5, 0.3973], ["Ga", 0.1667, 0.8333, 0.3973], ["Ga", 0.0, 0.0, 0.3973], ["Ga", 0.1667, 0.3333, 0.3973], ["Ga", 0.3333, 0.6667, 0.3973], ["Ga", 0.3333, 0.1667, 0.3973], ["Ga", 0.5, 0.5, 0.3973], ["Ga", 0.6667, 0.8333, 0.3973], ["Ga", 0.5, 0.0, 0.3973], ["Ga", 0.6667, 0.3333, 0.3973], ["Ga", 0.8333, 0.6667, 0.3973], ["Ga", 0.8333, 0.1667, 0.3973], ["N", 0.1667, 0.6667, 0.3829], ["N", 0.3333, 1.0, 0.3829], ["N", 0.1667, 0.1667, 0.3829], ["N", 0.3333, 0.5, 0.3829], ["N", 0.5, 0.8333, 0.3829], ["N", 0.5, 0.3333, 0.3829], ["N", 0.6667, 0.6667, 0.3829], ["N", 0.8333, 1.0, 0.3829], ["N", 0.6667, 0.1667, 0.3829], ["N", 0.8333, 0.5, 0.3829], ["N", 0.0, 0.8333, 0.3829], ["N", 1.0, 0.3333, 0.3829], ["H", 0.3333, 1.0, 0.3599], ["H", 0.1667, 0.1667, 0.3599], ["H", 0.3333, 0.5, 0.3599], ["H", 0.5, 0.8333, 0.3599], ["H", 0.6667, 0.6667, 0.3599], ["H", 0.6667, 0.1667, 0.3599], ["H", 0.8333, 0.5, 0.3599], ["H", 0.0, 0.8333, 0.3599], ["H", 1.0, 0.3333, 0.3599], ["Ga", 0.9982, 0.5001, 0.0008], ["Ga", 0.1662, 0.8379, 0.0025], ["Ga", 0.9981, 0.0024, 0.0008], ["Ga", 0.17, 0.3324, 0.9985], ["Ga", 0.3312, 0.6661, 1.0], ["Ga", 0.3393, 0.1674, 0.0003], ["Ga", 0.4982, 0.501, 0.9979], ["Ga", 0.667, 0.8338, 0.9987], ["Ga", 0.4976, 0.996, 0.0018], ["Ga", 0.6674, 0.3344, 0.002], ["Ga", 0.8366, 0.6682, 0.9986], ["Ga", 0.8362, 0.17, 0.0009], ["N", 0.1658, 0.6684, 0.0141], ["N", 0.3352, 0.0017, 0.0159], ["N", 0.1695, 0.1657, 0.014], ["N", 0.3332, 0.501, 0.0141], ["N", 0.5009, 0.8307, 0.0144], ["N", 0.5018, 0.3381, 0.0144], ["N", 0.6675, 0.6676, 0.0126], ["N", 0.83, 0.9998, 0.0144], ["N", 0.6663, 0.1652, 0.0144], ["N", 0.8336, 0.5013, 0.0153], ["N", 0.9988, 0.836, 0.0152], ["N", 0.0038, 0.3351, 0.0145], ["Ga", 0.1667, 0.6666, 0.0583], ["Ga", 0.3336, 0.0008, 0.0591], ["Ga", 0.1672, 0.1668, 0.058], ["Ga", 0.3333, 0.4998, 0.0579], ["Ga", 0.5005, 0.8326, 0.0583], ["Ga", 0.5, 0.3347, 0.0583], ["Ga", 0.6667, 0.6666, 0.0573], ["Ga", 0.8324, 0.9994, 0.0583], ["Ga", 0.6668, 0.1665, 0.0585], ["Ga", 0.8337, 0.5009, 0.0586], ["Ga", 0.9992, 0.8334, 0.0586], ["Ga", 0.0013, 0.3338, 0.0582], ["N", 0.0, 0.5, 0.0728], ["N", 0.1667, 0.8333, 0.0728], ["N", 0.0, 0.0, 0.0728], ["N", 0.1667, 0.3333, 0.0728], ["N", 0.3333, 0.6667, 0.0728], ["N", 0.3333, 0.1667, 0.0728], ["N", 0.5, 0.5, 0.0728], ["N", 0.6667, 0.8333, 0.0728], ["N", 0.5, 0.0, 0.0728], ["N", 0.6667, 0.3333, 0.0728], ["N", 0.8333, 0.6667, 0.0728], ["N", 0.8333, 0.1667, 0.0728], ["Ga", 0.0, 0.5, 0.1168], ["Ga", 0.1667, 0.8333, 0.1168], ["Ga", 0.0, 0.0, 0.1168], ["Ga", 0.1667, 0.3333, 0.1168], ["Ga", 0.3333, 0.6667, 0.1168], ["Ga", 0.3333, 0.1667, 0.1168], ["Ga", 0.5, 0.5, 0.1168], ["Ga", 0.6667, 0.8333, 0.1168], ["Ga", 0.5, 0.0, 0.1168], ["Ga", 0.6667, 0.3333, 0.1168], ["Ga", 0.8333, 0.6667, 0.1168], ["Ga", 0.8333, 0.1667, 0.1168], ["N", 0.1667, 0.6667, 0.1312], ["N", 0.3333, 1.0, 0.1312], ["N", 0.1667, 0.1667, 0.1312], ["N", 0.3333, 0.5, 0.1312], ["N", 0.5, 0.8333, 0.1312], ["N", 0.5, 0.3333, 0.1312], ["N", 0.6667, 0.6667, 0.1312], ["N", 0.8333, 1.0, 0.1312], ["N", 0.6667, 0.1667, 0.1312], ["N", 0.8333, 0.5, 0.1312], ["N", 0.0, 0.8333, 0.1312], ["N", 1.0, 0.3333, 0.1312], ["Ga", 0.1667, 0.6667, 0.1752], ["Ga", 0.3333, 1.0, 0.1752], ["Ga", 0.1667, 0.1667, 0.1752], ["Ga", 0.3333, 0.5, 0.1752], ["Ga", 0.5, 0.8333, 0.1752], ["Ga", 0.5, 0.3333, 0.1752], ["Ga", 0.6667, 0.6667, 0.1752], ["Ga", 0.8333, 1.0, 0.1752], ["Ga", 0.6667, 0.1667, 0.1752], ["Ga", 0.8333, 0.5, 0.1752], ["Ga", 0.0, 0.8333, 0.1752], ["Ga", 1.0, 0.3333, 0.1752], ["N", 0.0, 0.5, 0.1896], ["N", 0.1667, 0.8333, 0.1896], ["N", 0.0, 0.0, 0.1896], ["N", 0.1667, 0.3333, 0.1896], ["N", 0.3333, 0.6667, 0.1896], ["N", 0.3333, 0.1667, 0.1896], ["N", 0.5, 0.5, 0.1896], ["N", 0.6667, 0.8333, 0.1896], ["N", 0.5, 0.0, 0.1896], ["N", 0.6667, 0.3333, 0.1896], ["N", 0.8333, 0.6667, 0.1896], ["N", 0.8333, 0.1667, 0.1896], ["Ga", 0.0, 0.5, 0.2336], ["Ga", 0.1667, 0.8333, 0.2336], ["Ga", 0.0, 0.0, 0.2336], ["Ga", 0.1667, 0.3333, 0.2336], ["Ga", 0.3333, 0.6667, 0.2336], ["Ga", 0.3333, 0.1667, 0.2336], ["Ga", 0.5, 0.5, 0.2336], ["Ga", 0.6667, 0.8333, 0.2336], ["Ga", 0.5, 0.0, 0.2336], ["Ga", 0.6667, 0.3333, 0.2336], ["Ga", 0.8333, 0.6667, 0.2336], ["Ga", 0.8333, 0.1667, 0.2336], ["N", 0.1667, 0.6667, 0.248], ["N", 0.3333, 1.0, 0.248], ["N", 0.1667, 0.1667, 0.248], ["N", 0.3333, 0.5, 0.248], ["N", 0.5, 0.8333, 0.248], ["N", 0.5, 0.3333, 0.248], ["N", 0.6667, 0.6667, 0.248], ["N", 0.8333, 1.0, 0.248], ["N", 0.6667, 0.1667, 0.248], ["N", 0.8333, 0.5, 0.248], ["N", 0.0, 0.8333, 0.248], ["N", 1.0, 0.3333, 0.248], ["H", 0.3333, 1.0, 0.2709], ["H", 0.1667, 0.1667, 0.2709], ["H", 0.3333, 0.5, 0.2709], ["H", 0.5, 0.8333, 0.2709], ["H", 0.6667, 0.6667, 0.2709], ["H", 0.6667, 0.1667, 0.2709], ["H", 0.8333, 0.5, 0.2709], ["H", 0.0, 0.8333, 0.2709], ["H", 1.0, 0.3333, 0.2709], ["Hf", 0.074, 0.2232, 0.7601], ["Zr", 0.063, 0.7125, 0.7645], ["Zr", 0.8999, 0.7377, 0.87], ["O", 0.6789, 0.3517, 0.7784], ["Hf", 0.5886, 0.4617, 0.8742], ["O", 0.4559, 0.7132, 0.7851], ["Zr", 0.0766, 0.4468, 0.8122], ["Hf", 0.8119, 0.489, 0.9344], ["Hf", 0.5406, 0.3934, 0.7585], ["O", 0.8948, 0.0487, 0.8416], ["O", 0.4797, 0.5099, 0.9563], ["O", 0.983, 0.6508, 0.723], ["O", 0.2026, 0.1951, 0.7331], ["O", 0.9537, 0.3722, 0.8503], ["O", 0.1733, 0.086, 0.9063], ["O", 0.4217, 0.7813, 0.9054], ["Hf", 0.9699, 0.307, 0.6993], ["O", 0.9714, 0.1823, 0.9066], ["O", 0.6844, 0.0794, 0.7751], ["O", 0.6577, 0.8361, 0.9543], ["O", 0.8536, 0.1737, 0.9593], ["O", 0.4084, 0.4884, 0.7311], ["O", 0.9846, 0.9702, 0.6739], ["N", 0.6535, 0.8267, 0.7301], ["Zr", 0.3316, 0.0443, 0.7588], ["N", 0.6527, 0.3605, 0.8425], ["Hf", 0.5987, 0.6921, 0.8183], ["N", 0.7309, 0.6478, 0.8426], ["Hf", 0.7432, 0.0276, 0.8156], ["O", 0.4782, 0.012, 0.7283], ["N", 0.5546, 0.8365, 0.8381], ["O", 0.6967, 0.5456, 0.7297], ["O", 0.443, 0.4734, 0.8379], ["Hf", 0.339, 0.8507, 0.696], ["Hf", 0.7504, 0.7321, 0.7547], ["O", 0.1011, 0.1179, 0.7958], ["Hf", 0.3159, 0.4902, 0.8711], ["N", 0.9601, 0.6153, 0.8453], ["Hf", 0.8263, 0.9698, 0.7025], ["N", 0.3987, 0.0146, 0.9058], ["O", 0.1726, 0.864, 0.9611], ["Hf", 0.5263, 0.946, 0.8744], ["N", 0.8935, 0.7071, 0.7839], ["Hf", 0.3159, 0.3094, 0.6979], ["N", 0.3646, 0.7078, 0.6719], ["N", 0.0534, 0.9317, 0.8513], ["O", 0.1057, 0.4118, 0.7365], ["Hf", 0.5785, 0.1933, 0.6979], ["O", 0.9689, 0.9883, 0.9594], ["O", 0.1932, 0.646, 0.7855], ["Hf", 0.7605, 0.2899, 0.8688], ["Hf", 0.0778, 0.5808, 0.8758], ["Hf", 0.3558, 0.7836, 0.8171], ["N", 0.6521, 0.1153, 0.843], ["Hf", 0.3056, 0.8371, 0.9324], ["O", 0.597, 0.5669, 0.7829], ["Hf", 0.8077, 0.281, 0.764], ["O", 0.915, 0.8705, 0.7281], ["O", 0.8415, 0.1383, 0.6725], ["N", 0.175, 0.3217, 0.9563], ["O", 0.4747, 0.9793, 0.9606], ["N", 0.3682, 0.7318, 0.7295], ["Hf", 0.5308, 0.8886, 0.7548], ["N", 0.6547, 0.3582, 0.6712], ["Hf", 0.2965, 0.5568, 0.7561], ["Hf", 0.4964, 0.6744, 0.6971], ["O", 0.678, 0.3302, 0.9605], ["O", 0.3944, 0.3602, 0.896], ["Hf", 0.0313, 0.095, 0.8737], ["O", 0.9803, 0.4808, 0.9592], ["Zr", 0.0352, 0.3553, 0.9345], ["O", 0.763, 0.5865, 0.9004], ["O", 0.9337, 0.242, 0.7932], ["N", 0.9078, 0.1428, 0.7306], ["Hf", 0.491, 0.6721, 0.9336], ["O", 0.3777, 0.1842, 0.9592], ["N", 0.4155, 0.9617, 0.7876], ["O", 0.6692, 0.822, 0.672], ["O", 0.9667, 0.4655, 0.6735], ["O", 0.3357, 0.6831, 0.9581], ["N", 0.1111, 0.7707, 0.9007], ["O", 0.8877, 0.9025, 0.9029], ["O", 0.1998, 0.8867, 0.7269], ["Zr", 0.0053, 0.8499, 0.9366], ["N", 0.4027, 0.2253, 0.7879], ["Hf", 0.2846, 0.2784, 0.8162], ["O", 0.8733, 0.6765, 0.6717], ["Hf", 0.2938, 0.2598, 0.9324], ["O", 0.9366, 0.4801, 0.7862], ["N", 0.3623, 0.93, 0.8468], ["Hf", 0.8128, 0.0179, 0.9301], ["O", 0.5107, 0.6132, 0.8916], ["O", 0.1544, 0.3207, 0.676], ["N", 0.8658, 0.6726, 0.9568], ["O", 0.1758, 0.285, 0.8555], ["O", 0.4631, 0.2464, 0.7252], ["Hf", 0.4845, 0.1359, 0.8224], ["Hf", 0.7994, 0.5294, 0.8139], ["O", 0.1794, 0.8379, 0.6695], ["Zr", 0.9801, 0.9121, 0.8069], ["N", 0.7632, 0.8602, 0.7941], ["Hf", 0.2463, 0.9809, 0.8736], ["O", 0.3346, 0.1769, 0.672], ["O", 0.9152, 0.4319, 0.9038], ["N", 0.7806, 0.3087, 0.7192], ["N", 0.2238, 0.3994, 0.7906], ["O", 0.4648, 0.496, 0.6737], ["N", 0.6828, 0.0777, 0.9069], ["N", 0.2336, 0.5937, 0.8453], ["O", 0.6376, 0.3239, 0.9026], ["Hf", 0.0301, 0.833, 0.697], ["O", 0.4969, 0.017, 0.6711], ["Hf", 0.8126, 0.498, 0.6979], ["Zr", 0.5668, 0.146, 0.9312], ["O", 0.1828, 0.4867, 0.9033], ["O", 0.1461, 0.911, 0.7827], ["O", 0.3459, 0.1637, 0.8473]]}, "definitions": "The barrier for holes is the channel's valence edge less the insulator's, and that for electrons is the insulator's conduction edge less the channel's. By our own rule, the glass's valence edge passes over one filled level for every 20 anions, which in oxides usually puts it 0.2 to 0.7 eV under the highest, and with nitrogen can put it further. Its conduction edge passes over up to as many empty levels that are spread over fewer than ten atoms.", "run_times": ["r²SCAN and HSE06 on the channel's crystal (4 atoms): 11 s on 16 vCPUs (Intel Xeon).", "melt, quench and vibrations of the glass with PET-MAD, 6 runs (96 atoms): 1,686 to 1,730 s each on 4 vCPUs (AMD EPYC).", "r²SCAN relaxation of the glass in the DFT code, 6 runs (96 atoms): 181 to 949 s each on 16 vCPUs (AMD EPYC, Intel Xeon).", "levels of the glass in the DFT code, once with HSE06 and twice with dielectric-dependent PBE0, 6 runs (96 atoms): 407 to 654 s each on 16 vCPUs (AMD EPYC, Intel Xeon).", "melt and quench of the insulator on the channel with PET-MAD, 10 runs (285 atoms): 857 to 1,638 s each on 16 vCPUs (AMD EPYC, Intel Xeon).", "r²SCAN relaxation of the stack in the DFT code, 10 runs (375 atoms): 457 to 1,540 s each on 16 vCPUs (Intel Xeon)."]}